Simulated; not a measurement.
{"formula": "SbP5O14", "space_group": "Pnma", "property": "point defect", "of": {"defect": "interstitial Sb"}, "method": {"name": "r²SCAN supercell at one k-point, searched from several starting structures in PBEsol, corrected for its size, and set against HSE06's band edges", "program": "VASP 6.6.1, with our DFT code for the band edges and the permittivity, and pydefect 0.10.1 for the correction"}, "notes": ["Charges from +5 to +1 were calculated, in a supercell of 80 atoms whose images lie 8.7 Å apart. There, at one mean-value k-point, away from Γ, VASP relaxed 19 defect structures with PBEsol, and then, with r²SCAN, the best at each charge that the defect held. A relaxation stops, often at its first step in the second functional, once it is predicted to gain under 4 meV more in the first or 8 meV in the second, and that gain is counted. One that runs out of steps may have up to 50 meV left. The size correction (after Kumagai and Oba) uses a static permittivity of 11 to 21 by axis.", "The remaining notes are on the crystal's structure and ground state.", "The gap in r²SCAN is typically 20 to 30% too narrow, by our tests.", "With spin–orbit coupling a gap in r²SCAN is usually too narrow, so it needn't be nearer the real one than the gap without."], "caution": "Some of these results are doubtful; see the notes after them.", "values": {"host_band_gap_eV": 6.32, "stable_charges": [5, 3, 1], "further_charges_may_be_stable": true, "transition_levels": [{"charges": "+5/+3", "above_valence_band_eV": 1.47, "below_conduction_band_eV": 4.86}, {"charges": "+3/+1", "above_valence_band_eV": 3.34, "below_conduction_band_eV": 2.98}], "formation_energy_with_fermi_level_at_valence_band_top_eV": {"+5": -10.51, "+4": -8.59, "+3": -7.58, "+2": -3.54, "+1": -0.89}, "formation_energy_with_fermi_level_in_mid_gap_eV": 1.91, "growth_for_these_energies": {"favours_the_defect": "most", "chemical_potentials_from_elements_at_0_K_eV": {"Sb": -0.53}, "in_equilibrium_with": ["elemental P", "solid Sb₂P₄O₁₃ (structure by analogy)"]}, "opposite_growth": {"chemical_potentials_from_elements_at_0_K_eV": {"Sb": -3.15}, "in_equilibrium_with": ["solid P₂O₅ from the Materials Project", "solid SbP₂O₇ from the Materials Project"], "adds_to_formation_energy_eV": 2.62}, "capture_of_a_carrier": {"charge_before": 5, "captures": "electron", "zero_phonon_line_eV": 4.41, "relaxation_energy_eV": 1.93, "mean_phonon_energy_meV": 80, "huang_rhys_factor": null, "classical_barrier_to_nonradiative_capture_eV": 0.79, "emission_peak_if_radiative_eV": 2.48, "emission_width_at_300_K_eV": 0.97}}, "structure": {"cell": {"a": 8.739, "b": 12.884, "c": 9.117}, "sites": [["Sb", "4c", 0.0207, 0.25, 0.083], ["P", "4c", 0.435, 0.25, 0.0056], ["P", "8d", 0.0029, 0.582, 0.2999], ["P", "8d", 0.248, 0.5652, 0.7721], ["O", "4c", 0.2768, 0.25, 0.9492], ["O", "4c", 0.4707, 0.25, 0.165], ["O", "8d", 0.0059, 0.6305, 0.156], ["O", "8d", 0.0296, 0.1536, 0.5641], ["O", "8d", 0.1248, 0.5026, 0.6755], ["O", "8d", 0.1511, 0.1161, 0.1617], ["O", "8d", 0.1559, 0.526, 0.3491], ["O", "8d", 0.1737, 0.6259, 0.8893]], "relaxed_in": "r²SCAN", "starting_structure": "a guess, made by putting other elements into another crystal's structure, and relaxing or resizing it with learned potentials"}, "ground_state": {"method": "r²SCAN", "program": "our DFT code", "energy_above_hull_meV_per_atom": 0, "magnetic_order": "none"}, "notes_on_the_results": {"notes": ["Aligned by the mean electrostatic potential, HSE06's valence-band top lies 0.61 eV below r²SCAN's, and its conduction-band bottom 0.30 eV above r²SCAN's, whose gap is 5.41 eV with the supercell's settings. These values leave out spin–orbit coupling, which narrows the ground state's gap by 0.14 eV. Unless it is said below, a deep level stays put while those edges move, so its depth changes by that edge's shift.", "The level (+5/+3) takes more than one electron at once (negative U), and there the charge +4 lies 0.45 eV higher. The level (+3/+1) takes more than one electron at once (negative U), and there the charge +2 lies 0.70 eV higher. It isn't known whether the defect can turn negative.", "At a charge of +3, it has 6 O at 2.12 to 2.45 Å. At a charge of +1, it has 4 O at 2.20 to 2.27 Å, and one Sb atom has moved 1.1 Å away from it. At a charge of +5, it has 6 O at 1.97 to 2.02 Å.", "From its element at 0 K, whatever else that would form, it costs 0.53 eV less.", "At a charge of +5 the defect can capture an electron from the conduction-band bottom, which frees 4.41 eV. The atoms then move, by 5.8 amu^½ Å in mass-weighted distance, and give 1.93 eV to phonons, so the emission peaks at 2.48 eV. Of that relaxation, 0.51 eV is the correction for the cell's size, mostly for the ions' polarisation beyond it. The motion and its forces are only those within the cell. By the forces that set off that motion, the phonons' mean energy is 80 meV, and so the Huang–Rhys factor is 24. That makes the band 0.93 eV wide at half its height in the cold, and 0.97 eV at 300 K. The two states' parabolas cross 0.79 eV up, which is the classical barrier to capture without light. Any error in HSE06's gap passes into these energies. This capture is at the level (+5/+4), 1.92 eV above the valence-band top and 4.41 eV below the conduction-band bottom. That isn't among the levels above, since the state at a charge of +4 misses being stable by 0.45 eV where it comes nearest. In that state, with one unpaired electron and 47% of the atoms' spin on one Sb and one O, it has 6 O at 2.08 to 2.19 Å. Stiff modes rule the phonons' mean energy, and far softer ones the atoms' motion, so that Huang–Rhys factor can't be trusted. The electron is taken from its band's edge, though by this method it first traps itself in this crystal, by 1.72 eV, which would lower the zero-phonon line by as much. In our tests in GaN, this method's emission peaks were 0.15 to 0.9 eV too low.", "At a charge of +1 at least one starting structure didn't settle, or rearranged the whole cell, and is left out. At a charge of +5 the correction for the cell's size is 3.5 eV. It takes the charge as a point, and hasn't been tested here at so high a charge, so what rests on that state is less sure than usual.", "These further numbers aren't settled. With a calculated band mass of 1.6 free-electron masses, a hydrogen-like model would bind the electron at a charge of 0 by roughly 0.094 eV.", "No charge more negative than +1 was calculated. The defect may rearrange again to take more carriers, so which of those are stable isn't known.", "These numbers aren't settled, and are only for information. With the Fermi level at the valence-band top, the formation energy came out at 5.34 eV or less at a charge of 0. A bound isn't a run's energy, but that of the next charge with a weakly bound carrier added.", "O₂ is taken as no richer than at 1000 K and 1 bar, and all else is at 0 K. With the Fermi level less than 2.52 eV above the valence-band top its energy is below zero, so it would form until it had pushed the Fermi level back.", "The size correction reaches 3.5 eV, so the energy at a charge of +5 and +4 is less sure. Each charge's spin was chosen at a k-point that splits degenerate levels, and in PBEsol unless another came close there, so a higher one may be the true one. Only its likeliest places were calculated, so a lower one may have been missed. Only the nearest neighbours are listed, so longer bonds may be left out. HSE06 often makes so wide a gap too narrow, by a few tenths of an eV or, in the widest, by over 2 eV, so levels may lie further from one edge or both than is given, and one just inside the true gap may be missed. The edges' error also passes into the formation energies of charged states, and of those with a shallow or localised carrier.", "The remaining notes are on the crystal's structure and ground state.", "The ground state's band edges weren't searched for again with spin–orbit coupling, so its gap with that may be too wide."], "on_the_method": {"known_error": "This sort of defect wasn't checked systematically, but donors' levels deeper than 0.1 eV were 0.4 eV from measured ones on average, and anion vacancies' 0.6 eV; formation energies were 0.5 eV off for Schottky and Frenkel pairs, nearly all in halides, and a like calculation of neutral oxygen vacancies was 0.8 eV off."}}, "run_times": {"this_property": ["Our DFT code, r²SCAN single point (80 atoms, 12 k-points): 10 s on 16 vCPUs (AMD EPYC).", "Our DFT code, HSE06 single point with band energies (80 atoms, 4 k-points, bands at 2 k-points): 5.6 min on 32 vCPUs (Intel Xeon).", "Our DFT code, r²SCAN single point with band energies (80 atoms, 24 k-points, bands at 4 k-points): 55 s on 16 vCPUs (Intel Xeon).", "Our DFT code, r²SCAN DFPT Γ-point phonons, permittivity and Born charges with their ground state (80 atoms, 12 k-points, further k-points of its own for the field's response): 4.3 min on 16 vCPUs (AMD EPYC).", "pydefect, finite-size charge corrections, 26 runs: 2 to 4 s each on 4 vCPUs (AMD EPYC), summing to 80 s.", "Its runs, timed or not, include those on the perfect crystal, and any on an element, but not those behind its hull of competing phases."]}}